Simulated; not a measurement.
{"formula": "MgV2O2F6", "space_group": "C2", "property": "Bader charges", "method": {"name": "r²SCAN+U (U = 1 eV on V), with Bader's analysis of the density", "program": "our DFT code", "known_error": "In our tests on over 100 crystals, our DFT code's and VASP's mean charges of an element differed by 0.01 e in the median, and by about 0.3 e at most, in perchlorates, where our DFT code's match a calculation with all the electrons."}, "notes": ["Sites are numbered by element in the order of the structure's list, and are given only where an element's atoms differ by 0.05 e or more.", "A Bader charge is not an oxidation state: in a salt it's usually smaller, and in an alloy it also counts how the atoms share the space.", "Our own script averages the atoms' charges, and gives any maximum of the density on a bond between two like atoms of a non-metal or metalloid to those atoms.", "The remaining notes are on the crystal's structure and ground state.", "In our tests on five chlorides and bromides, the gap in r²SCAN with a U was up to 1.5 eV too narrow. We have tested no fluoride, whose gap may be several eV too narrow.", "r²SCAN+U can choose the wrong magnetic order, or give one to a crystal that really has none.", "A U can give moments to a compound with one d electron that really has none, as it does the metal SrVO₃, and VO₂, whose ions really pair."], "caution": "The crystal's structure or ground state is in some doubt; see the notes after the results.", "structure": {"cell": {"a": 13.63, "b": 4.707, "c": 4.58, "beta": 108.3}, "sites": [["Mg", "2a", 0, 0, 0], ["V", "4c", 0.1963, 0.0792, 0.6752], ["O", "4c", 0.205, 0.3414, 0.4476], ["F", "4c", 0.0895, 0.2065, 0.8344], ["F", "4c", 0.0888, 0.8666, 0.3802], ["F", "4c", 0.2023, 0.745, 0.9653]], "relaxed_in": "r²SCAN+U (U = 1 eV on V)", "starting_structure": "a calculated one from the Materials Project"}, "values": {"mean_charges_e": {"Mg": 1.8, "V": 2.3, "O": -0.9, "F": -0.77}, "charges_of_unlike_sites_e": {"F1": -0.78, "F2": -0.78, "F3": -0.73}, "mean_basin_volumes_Å3": {"Mg": 5.5, "V": 7.0, "O": 13.6, "F": 14.7}}, "ground_state": {"method": "r²SCAN+U", "program": "our DFT code", "energy_above_hull_meV_per_atom": 88, "magnetic_order": "ferromagnetic", "kind_of_order_is_decided_in_this_method": false}, "notes_on_the_results": {"notes": ["The basins leave out 3% of the cell, where the density is under 0.001 electrons per bohr³.", "The remaining notes are on the crystal's structure and ground state.", "Another structure of this formula, one from the Materials Project in space group P1, lies 25 meV per atom below the crystal.", "The magnetic order is undecided, since the lowest states are too close to rank with confidence."]}, "run_times": {"this_property": ["Our DFT code, r²SCAN+U single point with Bader charges (11 atoms, 256 k-points, spin-polarised): 55 s on 16 vCPUs (Intel Xeon)."]}}